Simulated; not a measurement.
{"formula": "LaFe2SiN", "space_group": "Cmcm", "property": "magnetic ground state among collinear orders", "method": {"name": "r²SCAN", "program": "dft", "known_error": "On metals of V to Ni other than oxides and halides in our tests, it told rightly whether a magnet has a net moment or is an antiferromagnet in 82 of 96, made strong magnets' net moments 14% too large on average, and gave moments to 13 of 22 that have no magnetic order. Its competing phases and elements may have used any of our builds. Put on one zero, their energies agreed within 0.13 meV per atom in nine of ten, but about one magnetic run in fifty ended in another state."}, "notes": ["The moments are spins alone, and a site's is that within a sphere whose radius is about 0.4 of its atom's shortest bond.", "Plain r²SCAN's moments in the antiferromagnetic metals that we tested were about right where the measured ones are large, but 1 to 2 μB too high where those are about 2 μB or less. Plain r²SCAN also gives moments, small or large, to many metals that have no magnetic order."], "caution": "Some of these results are doubtful; see the notes after them.", "values": {"magnetic_order": "antiferromagnetic", "kind_of_order_is_decided_in_this_method": true, "net_moment_μB_per_formula_unit": 0.0, "site_moments_μB": {"Fe": [2.5, -2.5]}, "list_of_orders": [{"order": "the ground state's order (spins opposed in none of the Fe–Fe pairs at 2.63 Å, all at 2.82 Å and all at 3.93 Å)", "energy_meV_per_magnetic_atom": -108}, {"order": "spins opposed in none of the Fe–Fe pairs at 2.63 Å, all at 2.82 Å and none at 3.93 Å", "energy_meV_per_magnetic_atom": -23}, {"order": "spins opposed in none of the Fe–Fe pairs at 2.63 Å, none at 2.82 Å and all at 3.93 Å", "energy_meV_per_magnetic_atom": -5.1}, {"order": "parallel spins", "energy_meV_per_magnetic_atom": 0}]}, "structure": {"cell": {"a": 3.73, "b": 11.065, "c": 7.247}, "sites": [["La", "4c", 0, 0.4564, 0.25], ["Fe", "8f", 0, 0.1684, 0.0528], ["Si", "4c", 0, 0.7304, 0.25], ["N", "4a", 0, 0, 0]], "relaxed_in": "r²SCAN", "starting_structure": "a calculated one from the Alexandria database"}, "ground_state": {"method": "r²SCAN", "program": "dft", "energy_above_hull_meV_per_atom": 78}, "notes_on_the_results": {"notes": ["By their coarse meshes of k-points, the list's energies can be several meV off.", "Spins are parallel out to 2.71 Å, and opposed in all of the Fe–Fe pairs at 2.86 Å and in none at 3.73 Å. The pairs that N bridges at over 140° are Fe–N–Fe at 3.80 Å (180°), all opposed.", "This is the lowest state found from 14 collinear starts. The list's distances and energies, per Fe, are from rougher runs with fewer k-points, on the structure relaxed from parallel spins. With the two compared states relaxed and with the full k-points, this state lies 136 meV per Fe below parallel spins. The list leaves out further states, from +9.9 up.", "The ground state's bands, in r²SCAN, touch or overlap only slightly, and that functional can close a real gap."]}}